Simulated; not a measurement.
{"formula": "La2MnTiS6", "space_group": "P2_1/c", "property": "refractive index and optical absorption", "method": {"name": "r²SCAN by independent particles, moved to HSE06's gap, without excitons, local fields, phonons or spin–orbit coupling", "program": "dft", "known_error": "We have no test on magnets, and in our tests on 54 other crystals with direct gaps over 1.2 eV, it missed the refractive index measured below the gap by 3% on average."}, "notes": ["In a magnet one shift for all transitions is crude, and those within an ion's own shell, which colour many such crystals, are missing. r²SCAN misplaces the f levels of La, so the transitions from or to them are unreliable.", "The onsets share the error of HSE06's gap. In our tests on 44 magnetic insulators of 3d metals, HSE06 missed the measured gap, mostly an edge of absorption, by 0.7 eV on average, and was usually too wide.", "The remaining notes are on the crystal's structure and ground state.", "r²SCAN can choose the wrong magnetic order, or give one to a crystal that really has none."], "caution": "The crystal's structure or ground state is in some doubt; see the notes after the results.", "values": {"refractive_index_at_long_wavelengths": 2.96, "electronic_permittivity": 8.76, "refractive_index_at_589_nm": 3.73, "refractive_index_at_589_nm_by_polarisation": {"at 61° from a": 3.45, "at 41° from c": 3.76, "at 35° from b": 3.98}, "birefringence_at_long_wavelengths": 0.103, "birefringence_at_589_nm": 0.532, "abbe_number": null, "onset_of_direct_absorption_at_1_per_μm_eV": 1.88, "onset_above_band_gap_eV": 0.16, "onset_of_direct_absorption_at_10_per_μm_eV": 1.96, "direct_absorption_at_589_nm_per_μm": 18, "efficiency_of_an_ideal_solar_cell_0.5_μm_thick_by_direct_absorption_percent": 23.1}, "structure": {"cell": {"a": 6.456, "b": 7.115, "c": 11.352, "beta": 124.31}, "sites": [["La", "4e", 0.2149, 0.0964, 0.7488], ["Mn", "2a", 0, 0, 0], ["Ti", "2d", 0.5, 0, 0.5], ["S", "4e", 0.1386, 0.1827, 0.4495], ["S", "4e", 0.2716, 0.6971, 0.448], ["S", "4e", 0.3586, 0.0215, 0.2532]], "relaxed_in": "r²SCAN", "starting_structure": "a calculated one from the Alexandria database"}, "ground_state": {"method": "r²SCAN", "program": "dft", "energy_above_hull_meV_per_atom": 0, "magnetic_order": "antiferromagnetic"}, "notes_on_the_results": {"notes": ["Every transition is moved up by 0.88 eV, which makes the least direct gap 1.81 eV, as in HSE06. The band gap in HSE06 is 1.72 eV, and without phonons nothing is absorbed between the two.", "The transition across r²SCAN's least direct gap is forbidden or nearly so: its Kane energy 2|p|²/m is under 0.01 eV. The first transition at that point whose mean Kane energy is 1 eV or more lies 1.80 eV higher.", "The polarisations' onsets lie close together: their spread, from where one reaches 1 per μm to where all do, is 0.04 eV.", "Up to 9 eV, the mean ε₂, smoothed, has peaks of 7.1 at 2.2 eV, 8.1 at 3.2 eV, 7.6 at 5.1 eV and 7.5 at 6.9 eV.", "Light of 589 nm lies above the direct gap, so the index there is the real part of a complex one, which we haven't tested and which can change fast with the wavelength. The mean index doesn't rise from 656 nm to 486, where it is 3.87 and 2.98, so it has no Abbe number.", "Sunlight (AM1.5G) offers 22.0 mA/cm² above the band gap of 1.72 eV, of which a film 500 nm thick on a mirror, with no reflection at its front, absorbs 17.8 by direct transitions. With only the radiative loss of a perfect absorber with that gap, a film's efficiency would be 23.1%.", "The remaining notes are on the crystal's structure and ground state.", "Without a U, the gap in r²SCAN of a compound with moments on an open d shell can be several times too narrow."]}, "run_times": {"this_property": ["HSE06 single point with band energies (40 atoms, 9 k-points, bands at 9 k-points, spin-polarised): 2.4 min on 32 vCPUs (AMD EPYC).", "r²SCAN single point with independent-particle optics, 2 runs (40 atoms, 48 k-points, spin-polarised): 99 s (1 k-point for the optics, 193 empty bands) and 2.5 h (298 empty bands) on 16 vCPUs (AMD EPYC).", "Together these used 42 vCPU-hours."]}}